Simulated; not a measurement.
{"formula": "BaLaCuRuO6", "space_group": "P1", "property": "magnetic ground state among collinear orders", "method": {"name": "r²SCAN", "program": "dft", "known_error": "On insulators without a U in our tests, it told rightly whether a magnet has a net moment or is an antiferromagnet in 124 of 135, missed measured ordered moments by 0.4 μB on average, and gave an order to 9 of 22 that really have none. Its competing phases and elements may have used any of our builds. Put on one zero, their energies agreed within 0.13 meV per atom in nine of ten, but about one magnetic run in fifty ended in another state."}, "notes": ["The moments are spins alone, and a site's is that within a sphere whose radius is about 0.4 of its atom's shortest bond. That holds only a third to three quarters of a 4d or 5d ion's spin.", "A label such as O6 counts that element's sites, in the structure's order.", "r²SCAN binds monovalent Cu in oxides too weakly against divalent Cu and the metal, by about 0.1 eV for each Cu atom in our test against measurement. So it makes Cu₂O unstable against CuO and Cu, though the real one is stable."], "caution": "Some of these results are doubtful; see the notes after them.", "structure": {"cell": {"a": 5.45, "b": 5.466, "c": 5.731, "alpha": 61.87, "beta": 61.66, "gamma": 89.95}, "sites": [["Ba", "1a", 0, 0, 0], ["La", "1a", 0.4967, 0.4967, 0.0025], ["Cu", "1a", 0.2469, 0.7549, 0.5], ["Ru", "1a", 0.7514, 0.2565, 0.5], ["O", "1a", 0.072, 0.4732, 0.4594], ["O", "1a", 0.4698, 0.0638, 0.4735], ["O", "1a", 0.5198, 0.0572, 0.9582], ["O", "1a", 0.5418, 0.5431, 0.507], ["O", "1a", 0.9181, 0.9238, 0.563], ["O", "1a", 0.9952, 0.4693, 0.043]], "relaxed_in": "r²SCAN", "starting_structure": "a calculated one from the Alexandria database"}, "values": {"magnetic_order": "antiferromagnetic", "kind_of_order_is_decided_in_this_method": false, "net_moment_μB_per_formula_unit": 0.0, "site_moments_μB": {"Cu": [0.61, -0.61], "Ru": [1.5, -1.5], "O6": [0.13, -0.13], "O3": [0.13, -0.13], "O2": [0.17, -0.17], "O4": [0.19, -0.19], "O1": [0.05, -0.05], "O5": [0.05, -0.05]}, "list_of_orders": [{"order": "the ground state's order (spins opposed in half of the Cu–Ru pairs at 3.87 Å, half at 4.22 Å and half of the Cu–Cu pairs at 5.47 Å)", "energy_meV_per_magnetic_atom": -29}, {"order": "spins opposed in all of the Cu–Ru pairs at 3.87 Å, none at 4.22 Å and none of the Cu–Cu pairs at 5.47 Å", "energy_meV_per_magnetic_atom": -28}, {"order": "spins opposed in half of the Cu–Ru pairs at 3.87 Å, none at 4.22 Å and all of the Cu–Cu pairs at 5.47 Å", "energy_meV_per_magnetic_atom": -24}, {"order": "Cu opposed to Ru (spins opposed in all of the Cu–Ru pairs at 3.87 Å, all at 4.22 Å and none of the Cu–Cu pairs at 5.47 Å)", "energy_meV_per_magnetic_atom": -23}, {"order": "parallel spins", "energy_meV_per_magnetic_atom": 0}]}, "ground_state": {"method": "r²SCAN", "program": "dft", "energy_above_hull_meV_per_atom": 34}, "notes_on_the_results": {"notes": ["By their coarse meshes of k-points, the list's energies can be several meV off.", "The crystal's relaxation began in space group I-4 with 10 atoms in the primitive cell, and didn't keep that symmetry.", "The magnetic order is undecided, since the states that were compared may fill their orbitals differently. The values are for the one that ends lowest. Spins are opposed in all of the Cu–Ru pairs at 3.84 Å and in none at 3.87 Å. The spins form (100) layers 2.3 Å apart, two up and two down. The pairs that O bridges at over 140° are Cu–O–Ru at 3.84 Å (152 to 154°), all opposed; Cu–O–Ru at 3.87 Å (160°) and 3.88 Å (159°), all parallel; and Cu–O–Ru at 4.26 Å (171 to 173°), half opposed.", "This is the lowest state found from ten collinear starts. The list's distances and energies, per Cu or Ru atom, are from rougher runs with fewer k-points, on the structure relaxed from parallel spins. With the two compared states relaxed and with the full k-points, this state lies 43 meV per Cu or Ru atom below parallel spins. The list leaves out further states, from −24 up. In the list, the states at −23 and 0 are metals.", "This order drops a symmetry axis through the Cu ions, whose partly filled d level can then take a filling of its orbitals that parallel spins may have missed. So its difference from parallel spins may not be a coupling of the spins, and the order is in doubt.", "Without a U, the gap in r²SCAN of a compound with moments on an open d shell can be several times too narrow.", "The ground state leaves out spin–orbit coupling, which is strong on Ru, and can change or remove the moments, and with them the order and any gap."]}}